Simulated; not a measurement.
{"formula": "ZnBe2S3", "space_group": "Fdd2", "property": "relaxed structure and formation energy", "method": {"name": "r²SCAN", "program": "dft", "known_error": "On compounds other than oxides and halides in our tests, it missed measured formation enthalpies by 0.06 eV per atom and volumes by 1.6% on average. Its competing phases and elements may have used one too. Put on one zero, their energies agreed within 0.13 meV per atom in nine of ten, but about one magnetic run in fifty ended in another state."}, "notes": ["A learned potential took the relaxation's first steps, and DFT finished it. No distortion of lower symmetry was looked for, except any that an order of spins or orbitals brings, so the crystal may be unstable against one.", "The hull is built from a list of measured and predicted phases of these elements, in the same method. Most of those were relaxed by a learned potential and then loosely by DFT, which in a few left the potential's cell as it was.", "A label such as Be1 counts that element's sites, in the structure's order.", "The formation energy is relative to hcp Zn, hcp Be and orthorhombic S₈.", "Our list of phases has no other structure of this formula, so none was compared.", "The gap in r²SCAN is typically 20 to 30% too narrow, by our tests."], "values": {"formation_energy_eV_per_atom": -1.123, "energy_above_hull_meV_per_atom": 19, "cohesive_energy_eV_per_atom": 4.11, "band_gap_eV": 3.55, "gap_is_direct": true, "least_direct_gap_eV": 3.55, "density_g_per_cm3": 3.11, "volume_Å3_per_atom": 16.0, "magnetic_order": "none", "dimensions_of_bonding": 3, "is_polar": true, "nearest_neighbours_Å": {"Be–S": 2.09, "Zn–S": 2.3}, "neighbours": {"Zn": "4 S (1 at 2.30 and 3 at 2.31 Å) [ZnS₄ tetrahedron, angles 105 to 112°]", "Be1 and Be3": "4 S at 2.09 to 2.14 Å [BeS₄ tetrahedron, angles 105 to 113°]", "Be2": "4 S (2 at 2.13 and 2 at 2.15 Å) [BeS₄ tetrahedron, angles 106 to 114°]", "S1 and S3": "3 Be at 2.13 to 2.15 Å and 1 Zn at 2.31 Å", "S2": "2 Be at 2.09 Å and 2 Zn at 2.30 and 2.31 Å"}, "shortest_distances_of_other_pairs_Å": {"Zn–Be": 3.52, "Be–Be": 3.54, "Zn–Zn": 3.62}, "lowest_mixture_of_other_formulas": [{"formula": "BeS", "space_group": "F-43m", "share_of_atoms": 0.667, "formation_energy_eV_per_atom": -1.222, "structure_is_from": "the Materials Project"}, {"formula": "ZnS", "space_group": "F-43m", "share_of_atoms": 0.333, "formation_energy_eV_per_atom": -0.982, "structure_is_from": "the Materials Project"}], "energy_above_that_mixture_meV_per_atom": 19}, "structure": {"cell": {"a": 7.148, "b": 21.424, "c": 10.031}, "sites": [["Zn", "16b", 0.0017, 0.1696, 0], ["Be", "8a", 0, 0, 0.0005], ["Be", "8a", 0, 0, 0.4999], ["Be", "16b", 0.0009, 0.1656, 0.4991], ["S", "16b", 0.0018, 0.2576, 0.1332], ["S", "16b", 0.0161, 0.4212, 0.6233], ["S", "16b", 0.0162, 0.0825, 0.6174]], "relaxed_in": "r²SCAN", "before_relaxation": {"source": "a calculated one from the Alexandria database", "space_group": "Fdd2", "cell": {"a": 7.178, "b": 21.518, "c": 10.07}, "sites": [["Zn", "16b", 0.0022, 0.1698, 0], ["Be", "8a", 0, 0, 0.0005], ["Be", "8a", 0, 0, 0.4999], ["Be", "16b", 0.0011, 0.1656, 0.499], ["S", "16b", 0.0019, 0.2582, 0.1339], ["S", "16b", 0.0171, 0.4216, 0.6232], ["S", "16b", 0.0178, 0.0825, 0.6166]]}}, "notes_on_the_results": {"notes": ["Through its 4 S, Zn shares corners with 2 Zn (Zn–S–Zn 104°) and 10 Be. Through its 4 S, Be1 shares corners with 6 Zn and 6 Be (Be–S–Be 113 to 116°). Through its 4 S, Be2 shares corners with 4 Zn and 8 Be (Be–S–Be 112 to 114°). Through its 4 S, Be3 shares corners with 5 Zn and 7 Be (Be–S–Be 112 to 116°).", "No moments survive from a start with parallel spins.", "The band gap is direct, at Γ."]}, "run_times": {"relaxation_and_ground_state": ["The learned potential PET-MAD, first guess at the structure, which DFT may not use (24 atoms): 11 s on 4 vCPUs (AMD EPYC).", "r²SCAN single point, 2 runs (24 atoms): 19 s (96 k-points) and 26 s (32 k-points, spin-polarised) on 4 vCPUs.", "r²SCAN relaxation (24 atoms, 32 k-points, 4 steps): 30 s on 4 vCPUs (Intel Xeon Platinum 8488C).", "r²SCAN single point with band energies (24 atoms, 32 k-points, bands at 53 k-points): 17 s on 16 vCPUs (AMD EPYC).", "r²SCAN single point with band energies (24 atoms, 32 k-points, bands at 5 k-points): 20 s on 4 vCPUs (AMD EPYC).", "Together these used 12 vCPU-minutes."]}}